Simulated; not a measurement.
{"formula": "Sr2Au9Bi", "space_group": "R-3m", "property": "optical response and colour of a metal", "method": {"name": "r²SCAN", "program": "dft", "known_error": "In our tests on 21 metals, its reflectance near 633 nm missed the measured one by 4 percentage points in the median, but by 19 to 28 in copper, TiN and AuAl₂, and in an earlier test by 38 in VN."}, "notes": ["The spectrum is that of independent particles, without local fields or spin–orbit coupling. The free electrons' damping isn't calculated, but taken as 0.1 eV. The transitions between bands are smeared by 0.1 eV, and their lifetimes, which would smooth peaks and dips, are left out.", "A reflectance is a flat surface's at normal incidence, and the colour is that of its mirror reflection in daylight. They and ε are means over polarisations. The film is free-standing and has that mean ε, and the sunlight is AM1.5G. The sphere is far smaller than the wavelength, and a value for a range is a mean over photon energy. The dip is the lowest clear local minimum from 390 to 750 nm, and its place is only rough.", "r²SCAN puts the filled d bands of Au too high, so any transitions from them begin too low, in a true metal by some tenths of an eV.", "The lowest plasmon is taken as the first energy at which ε₁ rises through zero with an ε₂ under 2, or under 5 if that zero is sharp."], "values": {"unscreened_plasma_energy_of_free_electrons_eV": 3.74, "least_unscreened_plasma_energy_over_polarisations_eV": 3.28, "polarisation_of_plasmon_and_onset": "along c", "lowest_plasmon_eV": null, "interband_onset_eV": null, "reflectance_percent": {"450 nm": 57, "550 nm": 59, "633 nm": 64, "650 nm": 64}, "permittivity_at_633_nm": {"ε1": -9.1, "ε2": 20}, "dip_in_reflectance": {"wavelength_nm": 520, "reflectance_percent": 53}, "interband_ε2": {"0.5 eV": 48, "0.75 eV": 38, "1 eV": 34, "1.25 eV": 44, "1.5 eV": 32, "2 eV": 19, "3 eV": 8.6, "5 eV": 5.5}, "plasmonic_quality_−ε1/ε2_at_633_nm": 0.45, "colour_CIELAB": {"L*": 81, "a*": 4, "b*": 3, "C*": 5}, "sunlight_absorbed_by_an_opaque_piece_percent": 38, "daylight_through_a_10_nm_film_percent": 27, "width_of_hyperbolic_range_eV": 0.0, "absorption_of_a_small_sphere_in_water_um2_per_um3": {"400 to 700 nm": 20, "700 to 1350 nm": 4.0}, "mean_interband_ε2_from_800_to_2500_nm": 39}, "structure": {"cell": {"a": 5.733, "c": 27.411}, "sites": [["Sr", "6c", 0, 0, 0.365], ["Au", "3a", 0, 0, 0], ["Au", "6c", 0, 0, 0.1671], ["Au", "18h", 0.1644, 0.8356, 0.7494], ["Bi", "3b", 0, 0, 0.5]], "relaxed_in": "r²SCAN", "starting_structure": "a calculated one from the Alexandria database"}, "ground_state": {"method": "r²SCAN", "program": "dft", "energy_above_hull_meV_per_atom": 93, "magnetic_order": "none"}, "notes_on_the_results": {"notes": ["The free electrons' plasma energy is 3.74 eV (3.3 across c and 4.5 along c). The plasmon is given for light polarised along c, where the crystal conducts best. That polarisation's ε₁ first rises through zero at 2.42 eV, but with an ε₂ of 12 that is too damped to count as a plasmon. That polarisation has no plasmon up to 23 eV.", "Up to 8 eV, the mean ε₂ of the transitions between bands has a local peak of 45 at 1.2 eV. For light polarised along c, the ε₂ of the transitions between bands is already over 1 at 0.3 eV, the lowest energy that is looked at, so no onset is given.", "At 633 nm, depending on the polarisation, it reflects 65% across c and 60% along c, a contrast of 6 points by the unrounded values.", "The absorption of a small sphere of it in water has no strong, clear peak between 0.5 and 5 eV, but rises to 80 μm² per μm³ by 5 eV. The sphere's plasmon needs ε₁ near −3.5 and a small ε₂.", "From 0.78 eV to 1.35 eV, ε₁ is negative for one polarisation and positive for another, and that is the widest of several such stretches. But to count as hyperbolic it has to be larger in size than ε₂ in both, and no such range is 0.05 eV wide. Within that stretch it comes nearest at 1.19 eV, where ε is 13 + 49i across c and −11 + 41i along c."]}, "run_times": {"this_property": ["r²SCAN single point with independent-particle optics (12 atoms, 256 k-points, 188 bands, k·p interpolation between the k-points): 1.9 min on 4 vCPUs (AMD EPYC)."]}}